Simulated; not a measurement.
{"formula": "BaC2", "space_group": "C2/c", "property": "refractive index and optical absorption", "method": {"name": "r²SCAN by independent particles, moved to HSE06's gap, without excitons, local fields, phonons or spin–orbit coupling", "program": "dft", "known_error": "In our tests on 54 crystals with direct gaps over 1.2 eV, it missed the refractive index measured below the gap by 3% on average, while Abbe numbers were about a quarter too high, and absorption near the edge was often only half the measured."}, "notes": ["Local fields, which are strong in a molecule or a molecular ion, would lower the index most along its bonds, and can halve the birefringence.", "The onsets share the error of HSE06's gap. In our tests on 150 semiconductors to which it gave 1 to 4 eV, HSE06 missed the measured gap by 0.3 eV on average, and was up to about 1 eV too narrow in ionic ones.", "Coordinates of k are in the reciprocal axes of the conventional cell.", "The remaining notes are on the crystal's structure and ground state.", "The gap in r²SCAN is typically 20 to 30% too narrow, by our tests."], "values": {"refractive_index_at_long_wavelengths": 1.85, "electronic_permittivity": 3.43, "refractive_index_at_589_nm": 1.9, "refractive_index_at_589_nm_by_polarisation": {"at 5° from a": 1.82, "nearly perpendicular to the ab plane": 1.92, "along b": 1.96}, "birefringence_at_long_wavelengths": 0.117, "birefringence_at_589_nm": 0.134, "abbe_number": 25, "onset_of_direct_absorption_at_1_per_μm_eV": 3.96, "onset_above_band_gap_eV": 0.7, "onset_of_direct_absorption_at_10_per_μm_eV": 4.75, "direct_absorption_at_589_nm_per_μm": 0, "efficiency_of_an_ideal_solar_cell_0.5_μm_thick_by_direct_absorption_percent": 0.2}, "structure": {"cell": {"a": 7.568, "b": 4.782, "c": 8.182, "beta": 108.76}, "sites": [["Ba", "4e", 0, 0.1865, 0.25], ["C", "8f", 0.2321, 0.3495, 0.9473]], "relaxed_in": "r²SCAN", "starting_structure": "a calculated one from the Materials Project"}, "ground_state": {"method": "r²SCAN", "program": "dft", "energy_above_hull_meV_per_atom": 44, "magnetic_order": "none"}, "notes_on_the_results": {"notes": ["Every transition is moved up by 0.93 eV, which makes the least direct gap 3.35 eV, as in HSE06. The band gap in HSE06 is 3.25 eV, and without phonons nothing is absorbed between the two.", "The transition across r²SCAN's least direct gap, at the zone-boundary point k = (1, 0, 0), is forbidden or nearly so: its Kane energy 2|p|²/m is under 0.01 eV. No transition at that point up to 3.0 eV higher has a mean Kane energy of 1 eV.", "Direct absorption that is under 1 per μm, but can still matter in a thick piece, begins at the least direct gap of 3.35 eV.", "Some polarisation reaches 1 per μm at 3.88 eV, and at 4.39 eV all of them do, a spread of 0.51 eV. The first polarisation lies along b and the last at 22° from a, 90° apart.", "Up to 10 eV, the mean ε₂, smoothed, has a peak of 4.6 at 9.0 eV."]}, "run_times": {"this_property": ["HSE06 single point with band energies (6 atoms, 75 k-points, bands at 5 k-points): 27 s on 16 vCPUs (AMD EPYC).", "r²SCAN single point with independent-particle optics, 2 runs (6 atoms, 120 k-points): 6 s (1 k-point for the optics, 21 empty bands) and 2.8 min (37 empty bands) on 4 vCPUs (AMD EPYC).", "Together these used 19 vCPU-minutes."]}}